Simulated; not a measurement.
{"formula": "Sc5Ga3", "space_group": "P6_3/mcm", "property": "relaxed structure and ground state", "method": {"name": "r²SCAN", "program": "ABINIT 10.8.3", "in_general": "The crystal is relaxed with density functional theory in ABINIT, a plane-wave PAW code, using r²SCAN, a meta-GGA functional, with spin. DFT starts from a learned potential's guess (PET-MAD or PET-OMat) where that lies near the starting structure, and from the starting structure too where the guess goes far. A few collinear magnetic orders are tried wherever a moment survives, and the relaxation keeps the starting symmetry unless such an order lowers it. All this is at 0 K, for perfectly ordered crystals, without zero-point energy, spin–orbit coupling, a Hubbard U or long-range dispersion forces. ABINIT's PAW files are the JTH set, which was made with PBE."}, "structure": {"cell": {"a": 8.08, "c": 5.948}, "sites": [["Sc", "4d", "1/3", "2/3", 0], ["Sc", "6g", 0.2445, 0, 0.25], ["Ga", "6g", 0.6027, 0, 0.25]], "relaxed_in": "r²SCAN", "starting_structure": "a calculated one from the Materials Project", "before_relaxation": {"space_group": "P6_3/mcm", "cell": {"a": 8.092, "c": 5.948}, "sites": [["Sc", "4d", "1/3", "2/3", 0], ["Sc", "6g", 0.2447, 0, 0.25], ["Ga", "6g", 0.603, 0, 0.25]]}}, "values": {"volume_Å3_per_atom": 21.02, "density_g_per_cm3": 4.29, "formation_energy_eV_per_atom": -0.587, "band_gap_eV": 0.0, "magnetic_order": "none"}, "notes_on_the_results": {"notes": ["Relaxed Sc₅Ga₃: space group P6_3/mcm, 16 atoms in the primitive cell, 21.02 Å³ per atom, 4.29 g/cm³", "Neighbours: Sc1 has 6 Ga at 2.89 Å and 8 Sc (2 at 2.97 and 6 at 3.45 Å). Sc2 has 5 Ga (2 at 2.80, 1 at 2.89 and 2 at 3.22 Å) and 10 Sc (2 at 3.42, 4 at 3.45 and 4 at 3.57 Å). Ga has 9 Sc (2 at 2.80, 5 at 2.89 and 2 at 3.22 Å). The shortest Ga–Ga distance is 3.41 Å.", "Formation energy: −0.587 eV per atom, from hcp Sc (space group P6_3/mmc, ferromagnetic in r²SCAN, unlike the real metal; the moments lower it by about 40 meV per atom) and α-Ga (space group Cmce).", "Magnetism: no moments. No lower state came from starting with parallel or opposed spins. The first, coarse run had moments, which died in the relaxation.", "Band gap (r²SCAN): none, so it is a metal. The density of states at the Fermi level, averaged over about 0.1 eV, is 1.07 per eV per atom."]}, "run_times": {"this_calculation": ["The learned potential PET-MAD, first guess at the structure, which DFT may not use (16 atoms): 12 s on 4 vCPUs (Intel Xeon).", "ABINIT, r²SCAN single point, 10 runs: from 4.6 min (16 atoms, 96 k-points, light settings) to 2.3 h (32 atoms, 48 k-points, spin-polarised, light settings) on 16 vCPUs, summing to 5.5 h.", "The learned potential PET-OMat, finite-difference Hessian to precondition DFT's relaxation, 2 runs (16 atoms): 11 to 18 s each on 4 vCPUs (AMD EPYC).", "ABINIT, r²SCAN relaxation, 2 runs (16 atoms, 80 k-points, spin-polarised, 5 steps): 49 to 57 min each on 16 vCPUs (Intel Xeon).", "ABINIT, r²SCAN single point with band energies (16 atoms, 175 k-points, bands at 64 k-points): 14 min on 16 vCPUs (Intel Xeon).", "Together these used 120 vCPU-hours."]}}